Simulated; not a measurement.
{"formula": "NaMgMnCl6", "space_group": "C2/c", "property": "Bader charges", "method": {"name": "r²SCAN+U (U = 1.7 eV on Mn), with Bader's analysis of the density", "program": "our DFT code", "known_error": "In our tests on over 100 crystals, our DFT code's and VASP's mean charges of an element differed by 0.01 e in the median, and by about 0.3 e at most, in perchlorates, where our DFT code's match a calculation with all the electrons."}, "notes": ["Sites are numbered by element in the order of the structure's list, and are given only where an element's atoms differ by 0.05 e or more.", "A Bader charge is not an oxidation state: in a salt it's usually smaller, and in an alloy it also counts how the atoms share the space.", "Our own script averages the atoms' charges, and gives any maximum of the density on a bond between two like atoms of a non-metal or metalloid to those atoms.", "The remaining notes are on the crystal's structure and ground state.", "In our tests on five chlorides and bromides, the gap in r²SCAN with a U was up to 1.5 eV too narrow.", "r²SCAN+U can choose the wrong magnetic order, or give one to a crystal that really has none."], "caution": "The crystal's structure or ground state is in some doubt; see the notes after the results.", "structure": {"cell": {"a": 6.505, "b": 10.646, "c": 12.288, "beta": 92.03}, "sites": [["Na", "4a", 0, 0, 0], ["Mg", "4e", 0, 0.3166, 0.25], ["Mn", "4e", 0, 0.6593, 0.25], ["Cl", "8f", 0.1317, 0.4997, 0.8625], ["Cl", "8f", 0.1697, 0.1899, 0.8575], ["Cl", "8f", 0.1809, 0.1704, 0.3686]], "relaxed_in": "r²SCAN+U (U = 1.7 eV on Mn)", "starting_structure": "a calculated one from the Alexandria database"}, "values": {"mean_charges_e": {"Na": 0.9, "Mg": 1.74, "Mn": 1.62, "Cl": -0.71}, "charges_of_unlike_sites_e": {"Cl1": -0.66, "Cl2": -0.67, "Cl3": -0.8}, "mean_basin_volumes_Å3": {"Na": 9.8, "Mg": 5.5, "Mn": 9.6, "Cl": 31.2}}, "ground_state": {"method": "r²SCAN+U", "program": "our DFT code", "energy_above_hull_meV_per_atom": 6, "magnetic_order": "ferromagnetic", "kind_of_order_is_decided_in_this_method": false}, "notes_on_the_results": {"notes": ["The remaining notes are on the crystal's structure and ground state.", "The crystal's relaxation began in space group P-31c with 18 atoms in the primitive cell, and didn't keep that symmetry.", "The magnetic order is undecided, since the lowest states are too close to rank with confidence."]}, "run_times": {"this_property": ["Our DFT code, r²SCAN+U single point with Bader charges (18 atoms, 108 k-points, spin-polarised): 48 s on 16 vCPUs (Intel Xeon)."]}}